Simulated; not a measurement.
{"formula": "Mo2CrB2", "space_group": "Immm", "property": "orbital make-up of the electronic states", "method": {"name": "r²SCAN, with Löwdin's projections of the states", "program": "our DFT code", "known_error": "In our tests on 61 crystals, our DFT code and VASP agreed within 0.05 eV on a centre and 1 point on a share nine times in ten, but another choice of orbitals often changes a share by 10 to 60% of itself, and typically moves a centre by 0.1 eV, or by 0.3 for an early metal's d and 0.7 for a metal's p."}, "notes": ["Our DFT code projects the states on free atoms' orbitals, made orthogonal by Löwdin's method, and our own script averages over energy, so counts and shares are approximate.", "A shell's centre is the mean energy of the middle 80% of its filled states, over all its element's atoms, and its marks are the means around their 10% and 90% points. Its count includes its share of the bonds, so a formally empty shell has one too.", "Energies are from the Fermi level, and states are counted down to −17 eV. A shell may have gaps between its marks, so its centre is a mean and needn't be a level. Weight in a distant band can pull a mark far out, and the centre too.", "Densities of states are of both spins, and are converged to about 5%, except beside narrow peaks and in dips. Those at the Fermi level are averaged over about 0.1 eV, so beside a steep edge they take in its tail.", "The rest of the states lies in shells that aren't named, such as most elements' outer s, or in no orbital, as between the atoms. Most metals' empty p shells aren't projected on, so their neighbours' counts and shares take in part of that weight.", "The remaining notes are on the crystal's structure and ground state.", "r²SCAN puts the magnetic metals Cr, Fe and Co too low in energy beside many of their compounds, so one that has been made can seem unstable, most of all where that element is among its competing phases."], "caution": "The crystal's structure or ground state is in some doubt; see the notes after the results.", "structure": {"cell": {"a": 3.07, "b": 4.754, "c": 7.209}, "sites": [["Mo", "4i", 0, 0, 0.2936], ["Cr", "2b", 0, 0.5, 0.5], ["B", "4g", 0, 0.3091, 0]], "relaxed_in": "r²SCAN", "starting_structure": "a calculated one from the Alexandria database"}, "values": {"filled_shells": {"Mo 4d": {"electrons_per_atom": 5.1, "centre_eV": -3.35, "lower_mark_eV": -6.9, "upper_mark_eV": -0.8}, "Cr 3d": {"electrons_per_atom": 5.1, "centre_eV": -2.51, "lower_mark_eV": -5.5, "upper_mark_eV": -0.4}, "B 2p": {"electrons_per_atom": 2.5, "centre_eV": -4.58, "lower_mark_eV": -7.9, "upper_mark_eV": -2.2}}, "states_at_the_fermi_level_per_eV_per_atom": 0.57, "mean_states_per_eV_per_atom_in_ranges_from_the_fermi_level": {"−1.5 to 0 eV": 0.48, "−0.3 to 0 eV": 0.6, "0 to 0.3 eV": 0.53, "0 to 1.5 eV": 0.64}, "shares_at_the_fermi_level_percent": {"Cr 3d": 47, "Mo 4d": 45, "B 2p": 5, "the rest": 2}, "states_at_the_fermi_level_per_eV_per_atom_of_its_element": {"Mo 4d": 0.64, "Cr 3d": 1.33, "B 2p": 0.078}}, "ground_state": {"method": "r²SCAN", "program": "our DFT code", "energy_above_hull_meV_per_atom": 50, "magnetic_order": "ferromagnetic", "kind_of_order_is_decided_in_this_method": false}, "notes_on_the_results": {"notes": ["Within 1.5 eV of the Fermi level the density of states, per eV and atom and averaged over about 0.1 eV, is highest (0.88) at +1.05 eV. Within 1.5 eV of the Fermi level it is lowest (0.33) at −0.95 eV.", "The remaining notes are on the crystal's structure and ground state.", "The crystal lies 50 meV per atom above another structure of this formula, one from the Materials Project in space group P4/mbm.", "The magnetic order is undecided, since the lowest states are too close to rank with confidence. DFT often gives a metal weak moments that the real one lacks, so this one's may not be real."]}, "run_times": {"this_property": ["Our DFT code, r²SCAN single point with density of states, 2 runs (5 atoms, 25×25×25 k-mesh for the density of states, spin-polarised): 54 s (14×14×14 k-mesh) and 98 s (21×21×21 k-mesh) on 16 vCPUs (AMD EPYC)."]}}